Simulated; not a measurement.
{"formula": "Sb2S3", "space_group": "P-1", "property": "band gap", "method": {"name": "HSE06, without phonons or spin–orbit coupling, but for the values that name the coupling", "program": "dft", "known_error": "In our tests on 150 semiconductors to which it gave 1 to 4 eV, HSE06 missed the measured gap by 0.3 eV on average, and was up to about 1 eV too narrow in ionic ones."}, "notes": ["HSE06's band edges were sought on its k-mesh, at points where the ground state's bands lie at or near their edges, and where its own levels pointed to a narrower gap. So a place that symmetry doesn't fix is usually taken from those bands, and is only rough.", "The change that spin–orbit coupling makes to the gap is from HSE06 made self-consistent with it.", "Coordinates of k are in the reciprocal axes of the conventional cell."], "caution": "The crystal's structure or ground state is in some doubt; see the notes after the results.", "values": {"band_gap_eV": 2.44, "gap_type": "indirect", "valence_top_at": "near k = (0.15, 0.01, −0.19)", "conduction_bottom_at": "zone-boundary point k = (0.5, −0.5, 0)", "least_direct_gap_eV": 2.75, "least_direct_gap_at": "near k = (−0.13, 0.12, 0.07)", "band_gap_with_spin_orbit_eV": 2.41, "least_direct_gap_with_spin_orbit_eV": 2.71}, "measured": ["Measured on Sb2S3 (Pnma): band gap 1.7 eV (0 K).", "Measured on Sb2S3 (orthorhombic, Pnma): band gap 1.72 eV (298 K, direct).", "Measured on Sb2S3 (Pnma): band gap 1.62 eV.", "Measured on Sb2S3 (Pnma): smallest direct gap 1.72 eV (single crystal, direct, optical absorption).", "Measured on Sb2S3 (Pnma): smallest direct gap 1.72 eV (single crystal, optical absorption)."], "structure": {"cell": {"a": 6.211, "b": 8.804, "c": 10.501, "alpha": 100.19, "beta": 97.85, "gamma": 89.09}, "sites": [["Sb", "2i", 0.0624, 0.1378, 0.1507], ["Sb", "2i", 0.1632, 0.8184, 0.3454], ["Sb", "2i", 0.42, 0.6965, 0.6632], ["Sb", "2i", 0.3882, 0.3664, 0.8343], ["S", "2i", 0.0593, 0.0904, 0.3766], ["S", "2i", 0.0383, 0.27, 0.8752], ["S", "2i", 0.2321, 0.394, 0.2366], ["S", "2i", 0.2777, 0.4308, 0.6141], ["S", "2i", 0.3106, 0.7678, 0.8841], ["S", "2i", 0.4879, 0.892, 0.2608]], "relaxed_in": "r²SCAN+rVV10", "starting_structure": "a guess, made by putting other elements into another crystal's structure, and relaxing or resizing it with learned potentials"}, "ground_state": {"method": "r²SCAN+rVV10", "program": "dft", "energy_above_hull_meV_per_atom": 39, "band_gap_eV": 1.95, "band_gap_with_spin_orbit_eV": 1.92, "magnetic_order": "none"}, "notes_on_the_results": {"notes": ["The remaining notes are on the crystal's structure and ground state.", "The crystal lies 39 meV per atom above another structure of this formula, one from the Materials Project in space group Pnma, whose strongest bonds, judged by their lengths, form chains."]}, "run_times": {"this_property": ["HSE06 single point with band energies (20 atoms, 24 k-points, bands at 6 k-points): 35 s on 32 vCPUs (AMD EPYC).", "HSE06 single point with band energies (20 atoms, 8 k-points, bands at 3 k-points): 30 s on 16 vCPUs (AMD EPYC).", "HSE06+SOC single point with band energies (20 atoms, 8 k-points, bands at 3 k-points): 2.2 min on 32 vCPUs (AMD EPYC).", "Together these used 97 vCPU-minutes."]}}